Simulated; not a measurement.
{"formula": "NpBr2F", "space_group": "R3m", "property": "Mössbauer parameters", "of": {"nucleus": "237Np"}, "method": {"name": "r²SCAN+rVV10", "program": "dft", "known_error": "In our tests its isomer shifts missed 6 measured ones by 6 mm/s on average, of a range of 92."}, "notes": ["The parameters are for atoms at rest. They are calculated with harder PAW data than usual. Velocities are for the γ ray of 59.54 keV. The coupling is eQVzz, for the ground level's tabulated quadrupole moment Q of +3886 mb (Stone, IAEA, INDC(NDS)-0833, 2021).", "The isomer shift is against NpAl₂, from the density at the nucleus by a straight line that is fitted to the measured shifts of 6 sites. So few sites, of which only one is in a metal, make the known error itself unsure. The one of Np(VI) was missed by 16 mm/s when it was left out of the fit. We haven't compared this nucleus's calculated couplings with measured ones.", "Spin–orbit coupling is left out, which can move the gradients at and beside Np. In our tests it moved some heavy elements' by next to nothing, and Bi's in Bi₂Se₃ by over half.", "The gradients are those of the magnetic state, whose order, uneven filling of the orbitals or slight distortion can give a site a gradient or an asymmetry that the structure's symmetry forbids.", "The remaining notes are on the crystal's structure and ground state.", "A partly filled 5f shell has several states in r²SCAN, and a calculation can end in one that is up to 0.1 eV per atom above the lowest, with another gap and another ranking of the magnetic orders.", "The ground state's moments on neptunium are the spins alone, without the orbital moments that spin–orbit coupling brings. The real moments on neptunium, and their order, may be quite different, or they may vanish.", "r²SCAN puts the filled 5f levels of neptunium too high and the empty ones too low, so the real gap may be much wider than r²SCAN's, as it was by 1.5 to 2 eV in our tests of three dioxides.", "With spin–orbit coupling a gap in r²SCAN+rVV10 is usually too narrow, so it needn't be nearer the real one than the gap without.", "r²SCAN+rVV10 can choose the wrong magnetic order, or give one to a crystal that really has none."], "caution": "The crystal's structure or ground state is in some doubt; see the notes after the results.", "values": {"sites": {"Np": {"isomer_shift_mm_per_s": 34, "quadrupole_coupling_mm_per_s": null}}}, "structure": {"cell": {"a": 4.145, "c": 20.914}, "sites": [["Np", "3a", 0, 0, 0], ["Br", "3a", 0, 0, 0.2407], ["Br", "3a", 0, 0, 0.4269], ["F", "3a", 0, 0, 0.6682]], "relaxed_in": "r²SCAN+rVV10", "starting_structure": "a calculated one from the Alexandria database"}, "ground_state": {"method": "r²SCAN+rVV10", "program": "dft", "energy_above_hull_meV_per_atom": 0, "magnetic_order": "ferromagnetic", "kind_of_order_is_decided_in_this_method": false}, "notes_on_the_results": {"notes": ["At Np the calculation gives a quadrupole coupling eQVzz of +65.96 mm/s, from Vzz = +33.7 along c and η = 0, with Vzz in 10²¹ V/m².", "No quadrupole coupling is given as a value, since the f shell may be partly filled, and this calculation can't be relied on for which of its orbitals are filled.", "No hyperfine field is given, since at Np it usually comes mostly from the 5f electrons' orbital moment, which needs spin–orbit coupling.", "The remaining notes are on the crystal's structure and ground state.", "The magnetic order is undecided, since the lowest states are too close to rank with confidence."]}, "run_times": {"this_property": ["r²SCAN+rVV10 single point with electric field gradients (4 atoms, 392 k-points, spin-polarised, 800 eV cutoff): 5.0 min on 4 vCPUs (Intel Xeon)."]}}